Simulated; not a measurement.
{"formula": "Ba7Pd2Ag2", "space_group": "Imm2", "property": "plasma frequency and Fermi velocity", "method": {"name": "r²SCAN", "program": "The DFT code and BoltzTraP2 26.3.1", "known_error": "In our tests on 28 metals, its plasma frequencies missed the measured ones by 13% in the median and were mostly too high, most of all in the magnets Fe and FeSn, at 1.7 and 2.6 times the measured."}, "notes": ["BoltzTraP2 interpolated the bands from 1642 irreducible k-points. The sums over the Fermi surface are at 300 K, without spin–orbit coupling. The plasma frequency is Drude's, unscreened. All electrons are taken to have one mean free path λ, which isn't calculated. Correlations that make electrons heavier are left out.", "These are the figures of the magnetic order that is given, and can change much with that order."], "caution": "The crystal's structure or ground state is in some doubt; see the notes after the results.", "values": {"plasma_frequency_eV": 1.63, "rms_fermi_velocity_1e5_m_per_s": 2.3, "resistivity_times_mean_free_path_1e-16_ohm_m2": 46.1, "lowest_plasma_frequency_eV": 1.61, "highest_plasma_frequency_eV": 1.67, "resistivity_times_mean_free_path_along_best_axis_1e-16_ohm_m2": 44.4, "resistivity_times_mean_free_path_along_worst_axis_1e-16_ohm_m2": 47.7, "spin_polarisation_of_current_percent": -14}, "structure": {"cell": {"a": 4.623, "b": 17.487, "c": 10.877}, "sites": [["Ba", "2a", 0, 0, 0], ["Ba", "4d", 0, 0.1183, 0.4036], ["Ba", "4d", 0, 0.3129, 0.6089], ["Ba", "4d", 0, 0.3617, 0.245], ["Pd", "4d", 0, 0.241, 0.9098], ["Ag", "2a", 0, 0, 0.6643], ["Ag", "2b", 0, 0.5, 0.7346]], "relaxed_in": "r²SCAN", "starting_structure": "a calculated one from the Alexandria database"}, "ground_state": {"method": "r²SCAN", "program": "dft", "energy_above_hull_meV_per_atom": 65, "magnetic_order": "ferromagnetic", "kind_of_order_is_decided_in_this_method": false}, "notes_on_the_results": {"notes": ["The plasma frequency is 1.67 eV along a, 1.61 along c and 1.61 along b, with a root mean square of 1.63.", "The resistivity times λ is 44.4 × 10⁻¹⁶ Ω m² along c, 46.5 along a and 47.7 along b, with a harmonic mean of 46.1.", "The mean plasma frequency is 1.07 eV for the majority spin and 1.23 eV for the minority spin, which add in squares. In these sums the two spins have 0.39 and 0.39 states per eV and atom, with root-mean-square velocities of 2.13 and 2.45 × 10⁵ m/s. With one relaxation time, the current's spin polarisation is 14%, in favour of the minority spin.", "The remaining notes are on the crystal's structure and ground state.", "The magnetic order is undecided, since the lowest states are too close to rank with confidence. DFT often gives a metal weak moments that the real one lacks, so this one's may not be real."]}, "run_times": {"this_property": ["r²SCAN single point with band energies, 11 runs (11 atoms, 225 k-points, spin-polarised): from 60 s (bands at 44 k-points) to 3.1 min (bands at 578 k-points) on 16 vCPUs (AMD EPYC), summing to 27 min.", "BoltzTraP2, band interpolation and Boltzmann transport, 5 runs (11 atoms): from 3 s (17 bands, 44 irreducible k-points) to 16 s (17 bands, 1,642 irreducible k-points) on 4 vCPUs (Intel Xeon), summing to 32 s.", "Together these used 7.3 vCPU-hours."]}}